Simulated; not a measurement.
{"formula": "GaGeF5", "space_group": "Immm", "property": "band gap", "method": {"name": "HSE06, without phonons or spin–orbit coupling, but for the values that name the coupling", "program": "dft"}, "notes": ["HSE06's band edges were sought on its k-mesh, at points where the ground state's bands lie at or near their edges, and where its own levels pointed to a narrower gap. So a place that symmetry doesn't fix is usually taken from those bands, and is only rough.", "Coordinates of k are in the reciprocal axes of the conventional cell."], "values": {"band_gap_eV": 4.63, "gap_type": "indirect", "valence_top_at": "zone-boundary point k = (0.5, 0.5, 0)", "conduction_bottom_at": "zone-boundary point k = (0, 0.5, 0.5)", "least_direct_gap_eV": 5.74, "least_direct_gap_at": "near k = (0, 0.65, 0)", "band_gap_with_spin_orbit_eV": 4.63}, "structure": {"cell": {"a": 3.815, "b": 6.523, "c": 7.962}, "sites": [["Ga", "2a", 0, 0, 0], ["Ge", "2c", 0.5, 0.5, 0], ["F", "2b", 0, 0.5, 0.5], ["F", "4g", 0, 0.2915, 0], ["F", "4i", 0, 0, 0.2342]], "relaxed_in": "r²SCAN", "starting_structure": "a calculated one from the Alexandria database"}, "ground_state": {"method": "r²SCAN", "program": "dft", "energy_above_hull_meV_per_atom": 119, "band_gap_eV": 3.63, "magnetic_order": "none"}, "notes_on_the_results": {"notes": ["Spin–orbit coupling doesn't change the gap in r²SCAN on this structure, and so is taken not to change HSE06's."], "on_the_method": {"known_error": "In our tests on ten ionic halides to which it gave 4 to 6 eV, HSE06 was 1.1 to 2.6 eV narrower than the measured band gap."}}, "run_times": {"this_property": ["HSE06 single point with band energies (7 atoms, 45 k-points, bands at 5 k-points): 9 s on 16 vCPUs (AMD EPYC).", "r²SCAN+SOC single point with band energies (7 atoms, 96 k-points, with a search for the band edges over many further k-points): 7 s on 16 vCPUs (AMD EPYC).", "Together these used 4.3 vCPU-minutes.", "Of these, the runs added for a study of the band edges with spin–orbit coupling (methods run: r²SCAN+SOC) used 1.9 vCPU-minutes.", "A calculation may also rest on runs that weren't added for it."]}}